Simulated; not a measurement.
{"formula": "SrPtZn", "space_group": "P4/nmm", "property": "electric field gradients and quadrupole couplings", "method": {"name": "r²SCAN", "program": "dft", "known_error": "These runs use's own PAW data, which differ from the ground state's."}, "notes": ["The gradients are for atoms at rest. Vzz is the tensor's principal value of largest size. A coupling is the size of eQVzz/h, for the isotope's tabulated quadrupole moment Q (Stone, IAEA, INDC(NDS)-0833, 2021).", "Spin–orbit coupling is left out, which can move the gradients at and beside Pt. In our tests it moved some heavy elements' by next to nothing, and Bi's in Bi₂Se₃ by over half.", "We haven't compared a gradient at Pt with measurement, so the known error doesn't cover it."], "caution": "Some of these results are doubtful; see the notes after them.", "structure": {"origin_choice": 2, "cell": {"a": 4.365, "c": 7.19}, "sites": [["Sr", "2c", 0.25, 0.25, 0.3364], ["Pt", "2c", 0.25, 0.25, 0.8036], ["Zn", "2a", 0.75, 0.25, 0]], "relaxed_in": "r²SCAN", "starting_structure": "a calculated one from the Alexandria database"}, "values": {"sites": {"Sr": {"Vzz_1e21_V_per_m2": 0.18, "asymmetry": 0.0, "isotope": "87Sr", "quadrupole_coupling_size_MHz": 1.33, "highest_NQR_line_MHz": 0.222}, "Pt": {"Vzz_1e21_V_per_m2": -6.87, "asymmetry": 0.0, "Vzz_axis": "along c"}, "Zn": {"Vzz_1e21_V_per_m2": 0.53, "asymmetry": 0.0, "isotope": "67Zn", "quadrupole_coupling_size_MHz": 1.57, "highest_NQR_line_MHz": 0.47}}}, "ground_state": {"method": "r²SCAN", "program": "dft", "energy_above_hull_meV_per_atom": 26, "magnetic_order": "none"}, "notes_on_the_results": {"notes": ["By Löwdin's projections in the DFT code, Pt's d orbitals hold 9.30 electrons, and dxy + dx²−y² − (dxz + dyz)/2 − dz² is −0.03, with z along the axis of Vzz. These counts move charge from anions to cations, so they compare only between sites with like neighbours, and to about 0.03 electron. A positive imbalance makes Vzz more positive, but uneven p orbitals, which aren't counted, often outweigh it.", "The gradient at Pt is what is left of large parts that cancel.", "At Sr and Zn, a coarser mesh of k-points may change the gradient by up to a quarter, or by 0.04 × 10²¹ V/m² where it is small.", "The remaining notes are on the crystal's structure and ground state.", "The crystal lies 26 meV per atom above another structure of this formula, one from Alexandria in space group P6_3/mmc."]}, "run_times": {"this_property": ["r²SCAN single point with electric field gradients (6 atoms, 2,704 k-points): 88 s on 4 vCPUs (Intel Xeon).", "r²SCAN single point with electric field gradients on a coarser k-mesh as a check (6 atoms, 1,440 k-points): 24 s on 4 vCPUs (Intel Xeon).", "r²SCAN single point (6 atoms, 640 k-points): 19 s on 4 vCPUs (Intel Xeon).", "Together these used 8.7 vCPU-minutes."]}}